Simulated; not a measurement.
{"formula": "LaAg2As2", "space_group": "I4/mmm", "property": "relaxed structure and formation energy", "method": {"name": "r²SCAN", "program": "dft", "known_error": "On compounds other than oxides and halides in our tests, it missed measured formation enthalpies by 0.06 eV per atom and volumes by 1.6% on average. Its competing phases and elements may have used any of our builds. Put on one zero, their energies agreed within 0.13 meV per atom in nine of ten, but about one magnetic run in fifty ended in another state."}, "notes": ["A learned potential took the relaxation's first steps, and DFT finished it. No distortion of lower symmetry was looked for, except any that an order of spins or orbitals brings, so the crystal may be unstable against one.", "The hull is built from a list of measured and predicted phases of these elements, in the same method. Most of those were relaxed by a learned potential and then loosely by DFT, which in a few left the potential's cell as it was.", "In our tests the cohesive energies of 22 transition metals missed by 0.4 eV per atom on average, and a compound carries its elements' errors in proportion.", "The states at the Fermi level are averaged over about 0.1 eV.", "The formation energy is relative to double hcp La, fcc Ag and black As (not its usual form).", "Our list of phases has no other structure of this formula, so none was compared."], "values": {"formation_energy_eV_per_atom": -0.645, "energy_above_hull_meV_per_atom": 122, "cohesive_energy_eV_per_atom": 3.73, "band_gap_eV": 0.0, "states_at_fermi_level_per_eV_per_atom": 0.43, "unenhanced_sommerfeld_coefficient_mJ_per_K2_per_mol_of_atoms": 1.01, "density_g_per_cm3": 7.74, "volume_Å3_per_atom": 21.64, "magnetic_order": "none", "dimensions_of_bonding": 3, "is_polar": false, "nearest_neighbours_Å": {"Ag–As": 2.73, "La–As": 3.24}, "neighbours": {"La": "8 As at 3.24 Å and 8 Ag at 3.76 Å", "Ag": "4 As at 2.73 Å, 4 Ag at 2.94 Å and 4 La at 3.76 Å [AgAs₄ tetrahedron, angles 99 to 115°]", "As": "4 Ag at 2.73 Å, 1 As at 2.74 Å and 4 La at 3.24 Å"}, "lowest_mixture_of_other_formulas": [{"formula": "LaAgAs2", "space_group": "Pbcm", "share_of_atoms": 0.8, "formation_energy_eV_per_atom": -0.96, "structure_is_from": "the Materials Project"}, {"formula": "Ag", "share_of_atoms": 0.2}], "energy_above_that_mixture_meV_per_atom": 122}, "structure": {"cell": {"a": 4.154, "c": 12.541}, "sites": [["La", "2a", 0, 0, 0], ["Ag", "4d", 0, 0.5, 0.25], ["As", "4e", 0, 0, 0.3908]], "relaxed_in": "r²SCAN", "before_relaxation": {"source": "a calculated one from the Alexandria database", "space_group": "I4/mmm", "cell": {"a": 4.182, "c": 12.535}, "sites": [["La", "2a", 0, 0, 0], ["Ag", "4d", 0, 0.5, 0.25], ["As", "4e", 0, 0, 0.3923]]}}, "notes_on_the_results": {"notes": ["Through its 8 As, La shares faces with 4 La, edges with 4 La and 8 Ag, and corners with 16 Ag. Through its 4 As, Ag shares edges with 4 La and 4 Ag, and corners with 8 La and 4 Ag (Ag–As–Ag 99°).", "No lower state came from starting with parallel or opposed spins."]}, "run_times": {"relaxation_and_ground_state": ["The learned potential PET-MAD, first guess at the structure, which DFT may not use (5 atoms): 12 s on 4 vCPUs (Intel Xeon).", "r²SCAN single point, 8 runs: from 6 s (5 atoms, 288 k-points, light settings) to 20 s (10 atoms, 144 k-points, spin-polarised, light settings) on 4 vCPUs, summing to 78 s.", "r²SCAN single point (10 atoms, 144 k-points, spin-polarised, light settings): 7 s on 16 vCPUs (AMD EPYC).", "r²SCAN relaxation (5 atoms, 400 k-points, 4 steps): 10 s on 4 vCPUs (Intel Xeon).", "r²SCAN single point with band energies (5 atoms, 400 k-points, bands at 184 k-points): 9 s on 4 vCPUs (AMD EPYC).", "Together these used 9.1 vCPU-minutes."]}}